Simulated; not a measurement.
{"formula": "Cs3CdBr5", "space_group": "I4/mcm", "property": "effective masses", "method": {"name": "r²SCAN+rVV10 without spin–orbit coupling or phonons, as the bare bands' conductivity masses, averaged over each edge's carriers at 300 K", "program": "The DFT code and BoltzTraP2 26.3.1", "known_error": "We have no test on bands as narrow as its holes', whose masses depend strongly on the functional, and whose real carriers often hop as small polarons, while in our tests the electrons' masses of 12 semiconductors were 8% off HSE06's."}, "notes": ["A carrier's mass is the harmonic mean over directions.", "The distance to the next band is the least at one k-point, among the states within 0.1 eV of the edge.", "Coordinates of k are in the reciprocal axes of the conventional cell.", "The remaining notes are on the crystal's structure and ground state.", "The gap of a halide in r²SCAN+rVV10 is typically 25 to 35% too narrow, by our tests."], "values": {"electron_mass_mₑ": 0.51, "electron_masses_by_direction_mₑ": {"in the ab plane": 0.53, "along c": 0.47}, "electron_density_of_states_mass_mₑ": 0.49, "effective_density_of_conduction_states_at_300_K_per_cm3": 8.6e+18, "conduction_bottom_at": "Γ", "distance_to_the_next_conduction_band_eV": 0.78, "hole_mass_mₑ": 5.1, "hole_masses_by_direction_mₑ": {"in the ab plane": 3.7, "along c": 19}, "hole_density_of_states_mass_mₑ": 15, "effective_density_of_valence_states_at_300_K_per_cm3": 1.4e+21, "valence_top_at": "zone-boundary point k = (0.5, 0.5, 0)", "distance_to_the_next_valence_band_eV": 0.0}, "structure": {"cell": {"a": 9.419, "c": 15.826}, "sites": [["Cs", "4a", 0, 0, 0.25], ["Cs", "8h", 0.1526, 0.6526, 0], ["Cd", "4b", 0, 0.5, 0.25], ["Br", "4c", 0, 0, 0], ["Br", "16l", 0.155, 0.655, 0.3489]], "relaxed_in": "r²SCAN+rVV10", "starting_structure": "a measured one from the Crystallography Open Database"}, "ground_state": {"method": "r²SCAN+rVV10", "program": "dft", "energy_above_hull_meV_per_atom": 12, "magnetic_order": "none"}, "notes_on_the_results": {"notes": ["The valence band comes within 0.02 eV of its top at Γ too."]}, "run_times": {"this_property": ["r²SCAN+rVV10 single point with band energies, 6 runs (18 atoms, 16 k-points): from 9 s (bands at 12 k-points) to 62 s (bands at 320 k-points) on 16 vCPUs (AMD EPYC), summing to 3.2 min.", "BoltzTraP2, band interpolation and Boltzmann transport (18 atoms, 7 bands, 350 irreducible k-points): 6 s on 4 vCPUs (Intel Xeon).", "Together these used 51 vCPU-minutes."]}}